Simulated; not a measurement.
{"formula": "Zr2Co3Pt", "space_group": "R-3m", "property": "orbital make-up of the electronic states", "method": {"name": "r²SCAN, with Löwdin's projections of the states", "program": "our DFT code", "known_error": "In our tests on 61 crystals, our DFT code and VASP agreed within 0.05 eV on a centre and 1 point on a share nine times in ten, but another choice of orbitals often changes a share by 10 to 60% of itself, and typically moves a centre by 0.1 eV, or by 0.3 for an early metal's d and 0.7 for a metal's p."}, "notes": ["Our DFT code projects the states on free atoms' orbitals, made orthogonal by Löwdin's method, and our own script averages over energy, so counts and shares are approximate.", "A shell's centre is the mean energy of the middle 80% of its filled states, over all its element's atoms, and its marks are the means around their 10% and 90% points. Its count includes its share of the bonds, so a formally empty shell has one too.", "Energies are from the Fermi level, and states are counted down to −12 eV, or −17 for Zr 4d. A shell may have gaps between its marks, so its centre is a mean and needn't be a level. Weight in a distant band can pull a mark far out, and the centre too.", "Densities of states are of both spins, and are converged to about 5%, except beside narrow peaks and in dips. Those at the Fermi level are averaged over about 0.1 eV, so beside a steep edge they take in its tail.", "The rest of the states lies in shells that aren't named, such as most elements' outer s, or in no orbital, as between the atoms. Most metals' empty p shells aren't projected on, so their neighbours' counts and shares take in part of that weight.", "These states are calculated without spin–orbit coupling, which would split Pt 5d.", "The remaining notes are on the crystal's structure and ground state.", "r²SCAN puts the magnetic metals Cr, Fe and Co too low in energy beside many of their compounds, so one that has been made can seem unstable, most of all where that element is among its competing phases.", "r²SCAN can give a metal moments that are too large, or that the real one lacks, and can choose the wrong order."], "structure": {"cell": {"a": 4.856, "c": 13.283}, "sites": [["Zr", "6c", 0, 0, 0.3871], ["Co", "9d", 0.5, 0, 0.5], ["Pt", "3a", 0, 0, 0]], "relaxed_in": "r²SCAN", "starting_structure": "a calculated one from the Alexandria database"}, "values": {"filled_shells": {"Zr 4d": {"electrons_per_atom": 3.1, "centre_eV": -2.66, "lower_mark_eV": -5.3, "upper_mark_eV": -0.4}, "Co 3d": {"electrons_per_atom": 7.7, "centre_eV": -2.61, "lower_mark_eV": -4.5, "upper_mark_eV": -1.0}, "Pt 5d": {"electrons_per_atom": 8.9, "centre_eV": -4.46, "lower_mark_eV": -5.5, "upper_mark_eV": -2.0}}, "states_at_the_fermi_level_per_eV_per_atom": 0.8, "mean_states_per_eV_per_atom_in_ranges_from_the_fermi_level": {"−1.5 to 0 eV": 0.87, "−0.3 to 0 eV": 0.71, "0 to 0.3 eV": 0.81, "0 to 1.5 eV": 1.17}, "shares_at_the_fermi_level_percent": {"Co 3d": 43, "Zr 4d": 41, "Pt 5d": 4, "the rest": 13}, "states_at_the_fermi_level_per_eV_per_atom_of_its_element": {"Zr 4d": 0.97, "Co 3d": 0.68, "Pt 5d": 0.18}}, "ground_state": {"method": "r²SCAN", "program": "our DFT code", "energy_above_hull_meV_per_atom": 83, "magnetic_order": "ferromagnetic"}, "notes_on_the_results": {"notes": ["Within 1.5 eV of the Fermi level the density of states, per eV and atom and averaged over about 0.1 eV, is highest (1.51) at +0.75 eV. Within 1.5 eV of the Fermi level it is lowest (0.60) at −0.25 eV."]}, "run_times": {"this_property": ["Our DFT code, r²SCAN single point with density of states (6 atoms, 9×9×9 k-mesh, 16×16×16 k-mesh for the density of states, spin-polarised): 20 s on 16 vCPUs (AMD EPYC)."]}}